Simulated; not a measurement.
{"formula": "Cu2Ti3O8", "space_group": "C2/m", "property": "orbital make-up of the electronic states", "method": {"name": "r²SCAN, with Löwdin's projections of the states", "program": "our DFT code", "known_error": "In our tests on 61 crystals, our DFT code and VASP agreed within 0.05 eV on a centre and 1 point on a share nine times in ten, but another choice of orbitals often changes a share by 10 to 60% of itself, and typically moves a centre by 0.1 eV, or by 0.3 for an early metal's d and 0.7 for a metal's p."}, "notes": ["Our DFT code projects the states on free atoms' orbitals, made orthogonal by Löwdin's method, and our own script averages over energy, so counts and shares are approximate.", "A shell's centre is the mean energy of the middle 80% of its filled states, over all its element's atoms, and its marks are the means around their 10% and 90% points. Its count includes its share of the bonds, so a formally empty shell has one too.", "What a shell has below the lowest energy that is counted, as in the 2s bands of N, O and F, is left out, so its count can be short.", "Energies are from the valence-band top, and states are counted down to −12 eV. A shell may have gaps between its marks, so its centre is a mean and needn't be a level. Weight in a distant band can pull a mark far out, and the centre too.", "The shares of the highest filled and the lowest empty state are means over any states that are degenerate with them. Those within 0.3 eV can differ, since a flatter band nearby can outweigh that state.", "The rest of the states lies in shells that aren't named, such as most elements' outer s, or in no orbital, as between the atoms. Most metals' empty p shells aren't projected on, so their neighbours' counts and shares take in part of that weight.", "The remaining notes are on the crystal's structure and ground state.", "r²SCAN can choose the wrong magnetic order, or give one to a crystal that really has none."], "caution": "The crystal's structure or ground state is in some doubt; see the notes after the results.", "structure": {"cell": {"a": 9.652, "b": 5.802, "c": 5.111, "beta": 99.85}, "sites": [["Cu", "4i", 0.2796, 0, 0.9474], ["Ti", "2a", 0, 0, 0], ["Ti", "4h", 0, 0.263, 0.5], ["O", "4i", 0.099, 0, 0.3549], ["O", "4i", 0.3956, 0, 0.62], ["O", "8j", 0.1223, 0.2313, 0.8633]], "relaxed_in": "r²SCAN", "starting_structure": "a calculated one from the Open Quantum Materials Database"}, "values": {"filled_shells": {"Cu 3d": {"electrons_per_atom": 9.2, "centre_eV": -1.99, "lower_mark_eV": -4.6, "upper_mark_eV": -0.5}, "Ti 3d": {"electrons_per_atom": 2.0, "centre_eV": -3.84, "lower_mark_eV": -5.5, "upper_mark_eV": -1.5}, "O 2p": {"electrons_per_atom": 4.9, "centre_eV": -3.27, "lower_mark_eV": -5.3, "upper_mark_eV": -1.1}}, "shares_within_0.3_eV_of_the_valence_band_top_percent": {"Cu 3d": 58, "O 2p": 34, "Ti 3d": 4, "the rest": 4}, "shares_within_0.3_eV_of_the_conduction_band_bottom_percent": {"Cu 3d": 58, "O 2p": 28, "Ti 3d": 11, "the rest": 3}, "shares_of_the_highest_filled_state_percent": {"Cu 3d": 58, "O 2p": 36, "Ti 3d": 2, "the rest": 3}, "shares_of_the_lowest_empty_state_percent": {"Cu 3d": 60, "O 2p": 25, "Ti 3d": 11, "the rest": 4}}, "ground_state": {"method": "r²SCAN", "program": "our DFT code", "energy_above_hull_meV_per_atom": 92, "magnetic_order": "antiferromagnetic"}, "notes_on_the_results": {"notes": ["The remaining notes are on the crystal's structure and ground state.", "Without a U, the gap in r²SCAN of a compound with moments on an open d shell can be several times too narrow."]}, "run_times": {"this_property": ["Our DFT code, r²SCAN single point with density of states (13 atoms, 5×5×5 k-mesh, 11×11×11 k-mesh for the density of states, spin-polarised): 84 s on 16 vCPUs (AMD EPYC)."]}}